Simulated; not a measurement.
{"material": "KTa₀.₂₅Nb₀.₇₅O₃/NaTaO₃ on KTa₀.₂₅Nb₀.₇₅O₃(001)", "family": "junctions of perovskite oxides", "design": {"substrate": "KTa0.25Nb0.75O3", "face": "001", "first": "KTa0.25Nb0.75O3", "second": "NaTaO3"}, "junction": "KTa₀.₂₅Nb₀.₇₅O₃/NaTaO₃ on KTa₀.₂₅Nb₀.₇₅O₃(001)", "structure": "perovskite", "substrate": "KTa₀.₂₅Nb₀.₇₅O₃", "face": "(001)", "method": {"program": "dft", "version": "0.2.0 for most permittivities and relaxations of superlattices", "settings": "PAW at 520 eV. Each layer is relaxed in r²SCAN as a strained bulk crystal. Its band edges are those of a dielectric-dependent hybrid, which is PBE0 with its share of exact exchange set once to the inverse of the layer's electronic permittivity in r²SCAN. r²SCAN adds the shifts from a finer k-mesh and from spin–orbit coupling. The potentials at the atoms of an r²SCAN superlattice line up the two layers, whose middles are held while the interfaces relax, and the barriers are the mean of its two interfaces'."}, "check_against_measurements": {"summary": "The barrier for holes was compared with five measured junctions (Schafranek et al., 2011; Treske et al., 2015; Baniecki et al., 2017; Kim et al., 2019; Hoffmann et al., 2026), which are too few for a verdict. Two of the five are photoemission values that their authors think 0.3 and 0.4 eV too small, and two more junctions were left out since laboratories disagree. Its mean error was 0.58 eV in a value, more than the measured values' mean size of 0.34 eV, and 0.43 eV in a change between two junctions, which beats predicting no change (0.73 eV) only through one of the five. Two barriers calculated as 1.1 eV were measured as 0.16 and 0.30 eV, and one calculated as −0.54 eV as 0.15 eV. HSE06, which hadn't been chosen beforehand, did better on the same five, with 0.37 eV in a value and 0.16 eV in a change. The barrier for electrons did worse than predicting no change, with a mean error of 1.2 eV on six junctions, whose values were derived from valence offsets and gaps, or from tunnelling fits that their authors call underestimates (Kim et al., 2017 and 2019; Cho et al., 2021). Alloys and the gaps are unchecked.", "properties": {"barrier for holes": {"bar": "missed, with too few cases, an error in a change of 0.43 eV, against a bar of 0.35 and 0.73 for predicting no change, and an error in a value of 0.58 eV, against a bar of 0.17", "least_change_taken_as_resolved": "0.75 eV"}}, "failed": {"barrier for electrons": "an error in a change of 0.83 eV, against a bar of 0.13 and 0.27 for predicting no change"}}, "warnings": "An alloy is one small ordered cell, the interfaces are undoped, and the atoms don't vibrate. Whether a layer could be grown, or would relax its strain, separate or take another structure, is untested. Each bulk layer keeps a centre of inversion, so a ferroelectric is calculated unpolarised. The superlattice's free planes can polarise. In five junctions with a titanate, barring their moves in the plane changed the r²SCAN line-up by up to 0.05 eV. Relaxed in the DFT code's r²SCAN, eleven alloys' lattice constants lay from 0.1% below to 0.8% above the interpolated ones, so an alloy's strains can be out by that much. Two B cations in equal amounts are in rock-salt order, whose gap may be far from a random alloy's. The layers share an AO plane at one interface and a BO₂ plane at the other, and the barriers are the mean of the two. Those planes leave no charge even where the cations' valences differ, so any electron gas is left out.", "definitions": "The barrier for electrons is the second layer's conduction edge less the first's, and that for holes is the first's valence edge less the second's. Of the four methods, the last is the result, and the only one that the check against measurements speaks of. The substrate only sets the lattice in the plane. Strain is positive under tension, against a lattice that in an alloy is interpolated linearly between calculated ones.", "barriers_from_the_first_layer_into_the_second_eV": {"r²SCAN": {"electrons": 0.885, "holes": -0.065}, "HSE06": {"electrons": 0.981, "holes": -0.093}, "dielectric-dependent hybrid": {"electrons": 1.044, "holes": 0.08}, "that hybrid with spin–orbit coupling": {"electrons": 0.946, "holes": 0.09}}, "calculated_alignment": "between straddling and staggered, as one barrier is under 0.1 eV", "layers": [{"material": "KTa₀.₂₅Nb₀.₇₅O₃", "is_an_ordered_model_of_an_alloy": true, "strains_along_the_cell_vectors_in_the_plane_percent": [0.0, 0.0], "principal_strains_in_the_plane_percent": [0.0, 0.0], "strain_along_the_growth_percent": 0.01, "mean_bonds_A": {"Ta–O": 1.996, "Nb–O": 1.998}, "mean_B_O_B_angles_degrees": {"in the plane": 180.0, "across the plane": 180.0}, "electronic_permittivity_r2scan": 5.52, "share_of_exact_exchange": 0.181, "orbitals_of_the_edges_r2scan": {"valence": {"O 2p": 1.0}, "conduction": {"Ta 5d": 0.015, "Nb 4d": 0.985}}, "gap_eV": {"r²SCAN": 1.993, "HSE06": 2.881, "dielectric-dependent hybrid": 3.043, "that hybrid with spin–orbit coupling": 3.019}, "structure_before_relaxing_A": {"symbols": ["O", "O", "O", "O", "O", "O", "O", "O", "O", "O", "O", "O", "Ta", "Nb", "Nb", "Nb", "K", "K", "K", "K"], "cell": [[5.649, 0.0, 0.0], [0.0, 5.649, 0.0], [0.0, 0.0, 7.989]], "positions": [[1.271025, 1.553475, -0.199722], [4.095525, 1.271025, 0.199722], [1.553475, 4.377975, -0.199722], [4.377975, 4.095525, 0.199722], [0.282454, 0.0, 1.99725], [2.542046, 2.8245, 1.99725], [1.271025, 1.553475, 4.194222], [4.095525, 1.271025, 3.794778], [1.553475, 4.377975, 4.194222], [4.377975, 4.095525, 3.794778], [-0.282454, 0.0, 5.99175], [3.106954, 2.8245, 5.99175], [0.0, 0.0, 0.0], [2.8245, 2.8245, 0.0], [0.0, 0.0, 3.9945], [2.8245, 2.8245, 3.9945], [2.8245, 0.0, 1.99725], [0.0, 2.8245, 1.99725], [2.8245, 0.0, 5.99175], [0.0, 2.8245, 5.99175]]}, "structure_after_relaxing_A": {"symbols": ["O", "O", "O", "O", "O", "O", "O", "O", "O", "O", "O", "O", "Ta", "Nb", "Nb", "Nb", "K", "K", "K", "K"], "cell": [[5.649, 0.0, 0.0], [0.0, 5.649, 0.0], [1.2e-05, -1e-05, 7.989655]], "positions": [[1.411068, 1.411091, 7.989617], [4.237901, 1.411053, 4.5e-05], [1.411111, 4.237938, 7.98961], [4.237943, 4.2379, 3.8e-05], [0.0001, -1.1e-05, 1.995743], [2.8244, 2.824479, 1.997378], [1.412139, 1.412164, 3.994866], [4.236888, 1.412089, 3.99478], [1.412124, 4.236901, 3.994875], [4.236873, 4.236826, 3.994789], [5.648912, 1e-06, 5.993912], [2.824612, 2.824512, 5.992277], [0.0, 0.0, -0.0], [2.8245, 2.8245, -0.0], [6e-06, -5e-06, 3.994828], [2.824506, 2.824495, 3.994828], [2.824536, -2.1e-05, 2.000396], [-2.4e-05, 2.824503, 2.000388], [2.824476, 1.1e-05, 5.989259], [3.6e-05, 2.824488, 5.989267]]}}, {"material": "NaTaO₃", "is_an_ordered_model_of_an_alloy": false, "strains_along_the_cell_vectors_in_the_plane_percent": [2.9, 2.9], "principal_strains_in_the_plane_percent": [2.9, 2.9], "strain_along_the_growth_percent": -0.47, "mean_bonds_A": {"Ta–O": 1.998}, "mean_B_O_B_angles_degrees": {"in the plane": 165.4, "across the plane": 158.2}, "electronic_permittivity_r2scan": 4.77, "share_of_exact_exchange": 0.21, "orbitals_of_the_edges_r2scan": {"valence": {"O 2p": 0.999}, "conduction": {"O 2p": 0.023, "Ta 5d": 0.974}}, "gap_eV": {"r²SCAN": 2.813, "HSE06": 3.769, "dielectric-dependent hybrid": 4.167, "that hybrid with spin–orbit coupling": 4.054}, "structure_before_relaxing_A": {"symbols": ["O", "O", "O", "O", "O", "O", "O", "O", "O", "O", "O", "O", "Ta", "Ta", "Ta", "Ta", "Na", "Na", "Na", "Na"], "cell": [[5.649, 0.0, 0.0], [0.0, 5.649, 0.0], [0.0, 0.0, 7.633117]], "positions": [[1.271025, 1.553475, -0.190804], [4.095525, 1.271025, 0.190804], [1.553475, 4.377975, -0.190804], [4.377975, 4.095525, 0.190804], [0.282485, 0.0, 1.908279], [2.542015, 2.8245, 1.908279], [1.271025, 1.553475, 4.007363], [4.095525, 1.271025, 3.625754], [1.553475, 4.377975, 4.007363], [4.377975, 4.095525, 3.625754], [-0.282485, 0.0, 5.724838], [3.106985, 2.8245, 5.724838], [0.0, 0.0, 0.0], [2.8245, 2.8245, 0.0], [0.0, 0.0, 3.816559], [2.8245, 2.8245, 3.816559], [2.8245, 0.0, 1.908279], [0.0, 2.8245, 1.908279], [2.8245, 0.0, 5.724838], [0.0, 2.8245, 5.724838]]}, "structure_after_relaxing_A": {"symbols": ["O", "O", "O", "O", "O", "O", "O", "O", "O", "O", "O", "O", "Ta", "Ta", "Ta", "Ta", "Na", "Na", "Na", "Na"], "cell": [[5.649, 0.0, 0.0], [0.0, 5.649, 0.0], [0.0, 0.0, 7.728396]], "positions": [[1.410247, 1.414236, 7.47339], [4.234747, 1.410264, 0.255005], [1.414253, 4.238736, 7.47339], [4.238753, 4.234764, 0.255005], [0.371845, 0.000872, 1.932099], [2.452655, 2.825372, 1.932099], [1.410247, 1.414236, 4.119203], [4.234747, 1.410264, 3.609192], [1.414253, 4.238736, 4.119203], [4.238753, 4.234764, 3.609192], [5.277155, -0.000872, 5.796297], [3.196345, 2.823628, 5.796297], [0.0, -0.0, 0.0], [2.8245, 2.8245, 0.0], [0.0, -0.0, 3.864198], [2.8245, 2.8245, 3.864198], [2.86262, -0.001865, 1.932099], [-0.03812, 2.822635, 1.932099], [2.78638, 0.001865, 5.796297], [0.03812, 2.826365, 5.796297]]}}], "superlattice": {"thicknesses_A": {"KTa₀.₂₅Nb₀.₇₅O₃": 22.0, "NaTaO₃": 25.1}, "atoms_held": [1, 3, 6, 8, 11, 14, 17, 20, 23, 26, 29, 31, 34, 36, 39, 42, 45, 48, 51, 53, 56, 59, 63, 66, 70, 73, 76, 79, 82, 85, 89, 92, 95, 98, 102, 105, 108, 111, 115, 118], "structure_before_relaxing_A": {"symbols": ["O", "O", "O", "O", "O", "O", "O", "O", "O", "O", "O", "O", "O", "O", "O", "O", "O", "O", "O", "O", "O", "O", "O", "O", "O", "O", "O", "O", "O", "O", "O", "O", "O", "Ta", "Ta", "Ta", "Nb", "Nb", "Nb", "Nb", "Nb", "Nb", "Nb", "Nb", "K", "K", "K", "K", "K", "K", "K", "K", "K", "K", "K", "O", "O", "O", "O", "O", "O", "O", "O", "O", "O", "O", "O", "O", "O", "O", "O", "O", "O", "O", "O", "O", "O", "O", "O", "O", "O", "O", "O", "O", "O", "O", "O", "O", "O", "O", "O", "O", "O", "O", "Ta", "Ta", "Ta", "Ta", "Ta", "Ta", "Ta", "Ta", "Ta", "Ta", "Ta", "Ta", "Ta", "Na", "Na", "Na", "Na", "Na", "Na", "Na", "Na", "Na", "Na", "Na", "Na", "Na"], "cell": [[5.649, 0.0, 0.0], [0.0, 5.649, 0.0], [3.3e-05, -2.8e-05, 47.088838]], "positions": [[1.411089, 1.411073, 47.0888], [1.411068, 1.411091, 7.989617], [1.41108, 1.411081, 15.979272], [4.237913, 1.411043, 7.9897], [4.237925, 1.411033, 15.979355], [1.411132, 4.23792, 47.088793], [1.411111, 4.237938, 7.98961], [1.411123, 4.237928, 15.979265], [4.237955, 4.23789, 7.989693], [4.237967, 4.23788, 15.979348], [0.0001, 5.648989, 1.995743], [0.000112, 5.648979, 9.985398], [0.000124, 5.648969, 17.975053], [2.8244, 2.824479, 1.997378], [2.824412, 2.824469, 9.987033], [2.824424, 2.824459, 17.976688], [1.412139, 1.412164, 3.994866], [1.412151, 1.412154, 11.984521], [1.412163, 1.412144, 19.974176], [4.236888, 1.412089, 3.99478], [4.2369, 1.412079, 11.984435], [4.236912, 1.412069, 19.97409], [1.412124, 4.236901, 3.994875], [1.412136, 4.236891, 11.98453], [1.412148, 4.236881, 19.974185], [4.236873, 4.236826, 3.994789], [4.236885, 4.236816, 11.984444], [4.236897, 4.236806, 19.974099], [5.648912, 1e-06, 5.993912], [5.648924, 5.648991, 13.983567], [2.824612, 2.824512, 5.992277], [2.824624, 2.824502, 13.981932], [2.824636, 2.824492, 21.971587], [0.0, -0.0, -0.0], [1.2e-05, 5.64899, 7.989655], [2.4e-05, 5.64898, 15.97931], [2.824512, 2.82449, 7.989655], [2.824524, 2.82448, 15.97931], [6e-06, 5.648995, 3.994828], [1.8e-05, 5.648985, 11.984483], [3e-05, 5.648975, 19.974138], [2.824506, 2.824495, 3.994828], [2.824518, 2.824485, 11.984483], [2.82453, 2.824475, 19.974138], [2.824536, 5.648979, 2.000396], [2.824548, 5.648969, 9.990051], [2.82456, 5.648959, 17.979706], [5.648976, 2.824503, 2.000388], [5.648988, 2.824493, 9.990043], [5.649, 2.824483, 17.979698], [2.824476, 1.1e-05, 5.989259], [2.824488, 1e-06, 13.978914], [3.6e-05, 2.824488, 5.989267], [4.8e-05, 2.824478, 13.978922], [6e-05, 2.824468, 21.968577], [1.41028, 1.414209, 23.648644], [1.41028, 1.414208, 31.37704], [1.41028, 1.414208, 39.105436], [4.23478, 1.410236, 24.158655], [4.23478, 1.410236, 31.887051], [4.23478, 1.410236, 39.615447], [4.234747, 1.410264, 0.255005], [1.414286, 4.238708, 23.648644], [1.414286, 4.238708, 31.37704], [1.414286, 4.238708, 39.105436], [4.238786, 4.234737, 24.158655], [4.238786, 4.234737, 31.887051], [4.238786, 4.234737, 39.615447], [4.238753, 4.234764, 0.255005], [0.371878, 0.000844, 25.835749], [0.371878, 0.000844, 33.564145], [0.371878, 0.000844, 41.292541], [2.452688, 2.825345, 25.835749], [2.452688, 2.825345, 33.564145], [2.452688, 2.825345, 41.292541], [1.41028, 1.414208, 28.022853], [1.41028, 1.414208, 35.751249], [1.41028, 1.414208, 43.479645], [4.23478, 1.410236, 27.512842], [4.23478, 1.410236, 35.241238], [4.23478, 1.410236, 42.969634], [1.414286, 4.238709, 28.022853], [1.414286, 4.238708, 35.751249], [1.414286, 4.238708, 43.479645], [4.238786, 4.234737, 27.512842], [4.238786, 4.234737, 35.241238], [4.238786, 4.234737, 42.969634], [5.277188, 5.6481, 21.971551], [5.277188, 5.6481, 29.699947], [5.277188, 5.6481, 37.428343], [5.277188, 5.6481, 45.156739], [3.196378, 2.8236, 29.699947], [3.196378, 2.8236, 37.428343], [3.196378, 2.8236, 45.156739], [3.3e-05, 5.648972, 23.90365], [3.3e-05, 5.648972, 31.632046], [3.3e-05, 5.648972, 39.360442], [2.824533, 2.824472, 23.90365], [2.824533, 2.824472, 31.632046], [2.824533, 2.824472, 39.360442], [2.8245, 2.8245, 0.0], [3.3e-05, 5.648972, 27.767848], [3.3e-05, 5.648972, 35.496244], [3.3e-05, 5.648973, 43.22464], [2.824533, 2.824472, 27.767848], [2.824533, 2.824472, 35.496244], [2.824533, 2.824472, 43.22464], [2.862653, 5.647108, 25.835749], [2.862653, 5.647108, 33.564145], [2.862653, 5.647108, 41.292541], [5.610913, 2.822608, 25.835749], [5.610913, 2.822608, 33.564145], [5.610913, 2.822608, 41.292541], [2.786413, 0.001837, 21.971551], [2.786413, 0.001837, 29.699947], [2.786413, 0.001837, 37.428343], [2.786413, 0.001837, 45.156739], [0.038153, 2.826338, 29.699947], [0.038153, 2.826338, 37.428343], [0.038153, 2.826338, 45.156739]]}, "structure_after_relaxing_A": {"symbols": ["O", "O", "O", "O", "O", "O", "O", "O", "O", "O", "O", "O", "O", "O", "O", "O", "O", "O", "O", "O", "O", "O", "O", "O", "O", "O", "O", "O", "O", "O", "O", "O", "O", "Ta", "Ta", "Ta", "Nb", "Nb", "Nb", "Nb", "Nb", "Nb", "Nb", "Nb", "K", "K", "K", "K", "K", "K", "K", "K", "K", "K", "K", "O", "O", "O", "O", "O", "O", "O", "O", "O", "O", "O", "O", "O", "O", "O", "O", "O", "O", "O", "O", "O", "O", "O", "O", "O", "O", "O", "O", "O", "O", "O", "O", "O", "O", "O", "O", "O", "O", "O", "Ta", "Ta", "Ta", "Ta", "Ta", "Ta", "Ta", "Ta", "Ta", "Ta", "Ta", "Ta", "Ta", "Na", "Na", "Na", "Na", "Na", "Na", "Na", "Na", "Na", "Na", "Na", "Na", "Na"], "cell": [[5.649, 0.0, 0.0], [0.0, 5.649, 0.0], [3.3e-05, -2.8e-05, 47.088838]], "positions": [[1.411839, 1.428976, 46.972419], [1.411068, 1.411091, 7.989617], [1.388212, 1.411192, 15.970487], [4.237913, 1.411043, 7.9897], [4.215472, 1.412168, 15.984787], [1.415538, 4.256408, 46.972428], [1.411111, 4.237938, 7.98961], [1.388409, 4.239782, 15.968531], [4.237955, 4.23789, 7.989693], [4.215275, 4.239524, 15.982873], [0.049347, 5.654157, 1.996602], [0.000112, 5.648979, 9.985398], [0.004799, 5.64741, 17.973129], [2.750941, 2.830404, 1.999093], [2.824412, 2.824469, 9.987033], [2.778659, 2.829854, 17.96566], [1.378331, 1.408293, 4.017454], [1.412151, 1.412154, 11.984521], [1.394845, 1.405787, 20.016052], [4.200244, 1.409663, 3.975241], [4.2369, 1.412079, 11.984435], [4.20808, 1.414637, 19.917238], [1.376673, 4.234484, 4.016997], [1.412136, 4.236891, 11.98453], [1.396434, 4.253294, 20.025916], [4.203244, 4.231458, 3.97617], [4.236885, 4.236816, 11.984444], [4.206128, 4.241764, 19.931803], [5.62741, -0.000577, 5.996406], [5.648924, 5.648991, 13.983567], [2.820584, 2.823884, 5.991006], [2.824624, 2.824502, 13.981932], [2.920233, 2.81032, 21.942781], [-0.004291, -0.084457, 0.003582], [1.2e-05, 5.64899, 7.989655], [0.089873, 5.649036, 15.976351], [2.824512, 2.82449, 7.989655], [2.913388, 2.825097, 15.979458], [0.125656, 5.643798, 3.998632], [1.8e-05, 5.648985, 11.984483], [0.133378, 5.65331, 19.967281], [2.942398, 2.819141, 3.993325], [2.824518, 2.824485, 11.984483], [2.968364, 2.826074, 19.96084], [2.852194, 5.624486, 2.002521], [2.824548, 5.648969, 9.990051], [2.87568, 5.650145, 17.969092], [5.679227, 2.800506, 2.001918], [5.648988, 2.824493, 9.990043], [5.706709, 2.826693, 17.969671], [2.853298, -0.001918, 5.999132], [2.824488, 1e-06, 13.978914], [0.025859, 2.822714, 6.000722], [4.8e-05, 2.824478, 13.978922], [0.062401, 2.833541, 21.929307], [1.401613, 1.442341, 23.787477], [1.41028, 1.414208, 31.37704], [1.315317, 1.527031, 39.1054], [4.214213, 1.390361, 24.068268], [4.23478, 1.410236, 31.887051], [4.112257, 1.308794, 39.606709], [4.241799, 1.428538, 0.087842], [1.484534, 4.306498, 23.737129], [1.414286, 4.238708, 31.37704], [1.50799, 4.351503, 39.105162], [4.285319, 4.205365, 24.053127], [4.238786, 4.234737, 31.887051], [4.359584, 4.133444, 39.606811], [4.235517, 4.248616, 0.085961], [0.260375, -0.003618, 25.845112], [0.371878, 0.000844, 33.564145], [0.337175, 0.104204, 41.281119], [2.502409, 2.880007, 25.835005], [2.452688, 2.825345, 33.564145], [2.483544, 2.928621, 41.280786], [1.338245, 1.483275, 27.99528], [1.41028, 1.414208, 35.751249], [1.278465, 1.560497, 43.416362], [4.159429, 1.34248, 27.528435], [4.23478, 1.410236, 35.241238], [4.095609, 1.303524, 43.00243], [1.475456, 4.30696, 28.022233], [1.414286, 4.238708, 35.751249], [1.542659, 4.385015, 43.416119], [4.306775, 4.16305, 27.544048], [4.238786, 4.234737, 35.241238], [4.374203, 4.128409, 43.002881], [5.455253, 5.664719, 21.928671], [5.270556, 5.642636, 29.702754], [5.277188, 5.6481, 37.428343], [5.394944, 5.697954, 45.147067], [3.177875, 2.80962, 29.702555], [3.196378, 2.8236, 37.428343], [3.071364, 2.873379, 45.146566], [0.137192, 5.649057, 23.88677], [3.3e-05, 5.648972, 31.632046], [0.007095, 5.520388, 39.355726], [2.92807, 2.819016, 23.916928], [2.824533, 2.824472, 31.632046], [2.816835, 2.695961, 39.355666], [2.843653, 2.73975, 0.004789], [0.117458, 5.647017, 27.796713], [3.3e-05, 5.648972, 35.496244], [0.025624, 5.514074, 43.208653], [2.951029, 2.812115, 27.75133], [2.824533, 2.824472, 35.496244], [2.796389, 2.689372, 43.208005], [2.995139, 5.584163, 25.806438], [2.862653, 5.647108, 33.564145], [2.862129, 5.416063, 41.295104], [5.742742, 2.798527, 25.849129], [5.610913, 2.822608, 33.564145], [5.612301, 2.591034, 41.295416], [2.994548, -0.003351, 21.937505], [2.845359, 0.013109, 29.713177], [2.786413, 0.001837, 37.428343], [2.876993, -0.18162, 45.180181], [0.087106, 2.84946, 29.708229], [0.038153, 2.826338, 37.428343], [-0.044123, 2.646193, 45.183041]]}}, "run_times": ["r²SCAN relaxation of a strained layer in the DFT code, 4 runs (20 atoms): 31 to 47 s each on 16 vCPUs (AMD EPYC, Intel Xeon).", "r²SCAN bands and permittivity of a strained layer in the DFT code, 2 runs (20 atoms): 63 to 120 s each on 16 vCPUs (AMD EPYC, Intel Xeon).", "r²SCAN, HSE06, dielectric-dependent hybrid and spin–orbit levels of a strained layer in the DFT code, 2 runs (20 atoms): 105 to 130 s each on 16 vCPUs (AMD EPYC, Intel Xeon).", "r²SCAN relaxation of the superlattice (120 atoms): 406 s on 16 vCPUs (Intel Xeon)."]}